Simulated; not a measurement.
{"material": "amorphous Ti₀.₆Ba₀.₄O₁.₆ on 4H-SiC", "family": "amorphous insulators on GaN and silicon carbide", "design": {"channel": "4H-SiC", "host": "Ti", "guest": "Ba", "share": 0.4, "nitrogen": 0}, "what": "one cell of amorphous Ti₀.₆Ba₀.₄O₁.₆", "formula": "Ba15Ti23O61", "method": "Quenched from the melt with the learned potential PET-MAD, which also gave the vibrations, and relaxed with its cell in r²SCAN (our DFT code). The gap with vibrations is from one snapshot, so its difference from the gap at rest is noisy. A gap is at Γ. It passes over one filled level for every 20 anions, and up to as many empty ones that are spread over fewer than ten atoms. The optical permittivity is from r²SCAN in VASP.", "check_against_measurements": {"summary": "Barriers for holes were compared with 18 photoemission values from three groups, mostly of simple oxides on GaN. A change of insulator within one group's values was 0.63 eV off, against 1.03 eV for predicting no change, but among the metal oxides alone it was hardly better than predicting no change. Barriers for electrons failed the same check (1.6 eV off, no better than no change), and oxynitrides, the interface's own dipole and the other properties are unchecked.", "properties": {"barrier for holes": {"bar": "missed, with an error in a change of 0.63 eV, where 0.5 was allowed and predicting no change gives 1.03", "least_change_taken_as_resolved": "0.65 eV"}}, "failed": {"barrier for electrons": "an error in a change of 1.63 eV, against a bar of 0.50 and 1.60 for predicting no change"}}, "known_limit": "Against 12 measured cases on GaN and SiC, ten of this method's conduction edges were within about 0.8 eV, as often high as low. MgO's was about 3 eV too low, and that of an oxide of Al and Ti 1.5 eV too high. So a change in the barrier for electrons between insulators was no better than predicting none.", "caveats": ["By our own rule, a cell is partly crystallised if its cations' strongest Bragg peak is over half a perfect crystal's. Glassy ones have 0.15 to 0.4 of it, and some lie between.", "The hybrid's gaps of these glasses can miss those of real films by about 2 eV either way. Silica's is 9.9 eV against a measured 8.9 (Afanas'ev and Stesmans, 2000), and MgO's barriers on GaN are 2.3 eV for holes and 0.1 for electrons, against a measured 1.2 and 2.8 (Supardan and colleagues, 2019)."], "quench_ps": 14.1, "partly_crystallised": false, "density_g_cm3": 4.08, "optical_permittivity_zz": 3.518, "gap_ev": {"r2scan": 3.759, "hse06": 4.974, "dielectric_dependent_pbe0": 6.082, "dielectric_dependent_pbe0_with_vibrations": 6.005}, "cations": {"Ba": {"anions_around": 6.733, "median_bond_angstrom": 2.776}, "Ti": {"anions_around": 4.696, "median_bond_angstrom": 1.876}}, "largest_force_left_ev_angstrom": 0.041, "structure_from_learned_potential": {"lattice_angstrom": [[11.896, 0.0, 0.0], [0.0, 11.896, 0.0], [0.0, 0.0, 11.896]], "sites_fractional": [["O", 0.1469, 0.4944, 0.2164], ["Ba", 0.7762, 0.0892, 0.9289], ["Ti", 0.5367, 0.8705, 0.9603], ["O", 0.9684, 0.5924, 0.8074], ["O", 0.7553, 0.28, 0.0524], ["O", 0.1106, 0.0559, 0.7566], ["O", 0.8811, 0.4111, 0.66], ["Ba", 0.7067, 0.8191, 0.1888], ["O", 0.3186, 0.7812, 0.8118], ["O", 0.5454, 0.7553, 0.8625], ["Ti", 0.6556, 0.134, 0.6301], ["O", 0.1559, 0.2991, 0.7889], ["O", 0.4044, 0.5283, 0.2239], ["O", 0.9426, 0.0513, 0.0746], ["O", 0.6811, 0.2675, 0.3204], ["Ti", 0.2649, 0.601, 0.2123], ["O", 0.9516, 0.8451, 0.2156], ["O", 0.3275, 0.1916, 0.8764], ["Ti", 0.9859, 0.9059, 0.0759], ["O", 0.754, 0.6356, 0.3329], ["O", 0.2707, 0.703, 0.3185], ["Ba", 0.7747, 0.7323, 0.8459], ["O", 0.6102, 0.4034, 0.6322], ["O", 0.9462, 0.205, 0.847], ["Ti", 0.4765, 0.3961, 0.2652], ["O", 0.3471, 0.0935, 0.0846], ["O", 0.3525, 0.3213, 0.3159], ["O", 0.2698, 0.6731, 0.0834], ["Ti", 0.6122, 0.3101, 0.0541], ["Ti", 0.6519, 0.3321, 0.4494], ["Ba", 0.1298, 0.7226, 0.9024], ["Ti", 0.7414, 0.5027, 0.6213], ["O", 0.8566, 0.4629, 0.1998], ["O", 0.9772, 0.3364, 0.4194], ["O", 0.248, 0.5007, 0.7947], ["O", 0.1354, 0.9108, 0.0464], ["O", 0.1893, 0.2369, 0.1896], ["Ti", 0.0512, 0.1931, 0.743], ["O", 0.7403, 0.8198, 0.631], ["O", 0.1147, 0.5463, 0.5889], ["O", 0.6028, 0.0149, 0.542], ["Ti", 0.8904, 0.3114, 0.5434], ["Ba", 0.4608, 0.6352, 0.443], ["O", 0.3255, 0.4014, 0.5673], ["Ti", 0.9057, 0.9369, 0.3348], ["Ti", 0.4303, 0.1221, 0.9591], ["Ba", 0.9784, 0.5443, 0.3641], ["O", 0.3477, 0.6382, 0.6244], ["Ti", 0.4338, 0.2713, 0.6195], ["Ti", 0.2577, 0.5156, 0.6419], ["O", 0.5509, 0.4439, 0.3888], ["Ba", 0.3238, 0.9971, 0.7154], ["O", 0.4483, 0.9843, 0.8963], ["O", 0.7574, 0.2213, 0.5387], ["Ti", 0.6121, 0.8658, 0.5729], ["Ti", 0.7604, 0.7085, 0.474], ["O", 0.0337, 0.7654, 0.6785], ["O", 0.9957, 0.2039, 0.5997], ["O", 0.6038, 0.4392, 0.1605], ["O", 0.4797, 0.8239, 0.6413], ["Ti", 0.4281, 0.7154, 0.7447], ["Ba", 0.9369, 0.9557, 0.6169], ["O", 0.4877, 0.2609, 0.1677], ["Ti", 0.9962, 0.6244, 0.663], ["O", 0.2674, 0.384, 0.0026], ["Ba", 0.5796, 0.0815, 0.339], ["O", 0.9292, 0.8242, 0.9643], ["Ti", 0.1597, 0.3733, 0.117], ["Ba", 0.2955, 0.8849, 0.1834], ["Ti", 0.7299, 0.5327, 0.2053], ["Ba", 0.8847, 0.4102, 0.8989], ["Ba", 0.1784, 0.2387, 0.4487], ["Ba", 0.885, 0.2287, 0.2292], ["O", 0.3494, 0.0847, 0.3102], ["O", 0.7145, 0.6278, 0.0907], ["O", 0.8677, 0.6221, 0.5642], ["O", 0.7819, 0.0099, 0.2854], ["Ba", 0.1295, 0.1271, 0.9887], ["O", 0.5713, 0.1729, 0.9843], ["O", 0.656, 0.6189, 0.5569], ["Ti", 0.5628, 0.4464, 0.7808], ["O", 0.4938, 0.8212, 0.097], ["O", 0.7755, 0.4264, 0.4763], ["O", 0.862, 0.8253, 0.4369], ["O", 0.5861, 0.4014, 0.9306], ["Ba", 0.4865, 0.5938, 0.0224], ["O", 0.68, 0.9011, 0.9828], ["O", 0.7527, 0.064, 0.7148], ["O", 0.3254, 0.176, 0.5989], ["O", 0.6219, 0.8031, 0.4332], ["Ti", 0.2839, 0.3553, 0.8482], ["O", 0.5337, 0.1751, 0.712], ["O", 0.5345, 0.235, 0.5], ["Ti", 0.3426, 0.194, 0.2141], ["O", 0.4225, 0.3567, 0.7647], ["O", 0.4812, 0.5688, 0.7957], ["O", 0.9997, 0.029, 0.4004], ["O", 0.0335, 0.3392, 0.0566], ["O", 0.7125, 0.5225, 0.775]]}, "structure_after_r2scan": {"lattice_angstrom": [[11.588, 0.174, 0.082], [0.174, 12.156, 0.004], [0.082, 0.004, 11.957]], "sites_fractional": [["O", 0.1426, 0.5032, 0.2078], ["Ba", 0.771, 0.09, 0.9243], ["Ti", 0.5373, 0.8682, 0.9579], ["O", 0.966, 0.5904, 0.8057], ["O", 0.7575, 0.2746, 0.0581], ["O", 0.1058, 0.0565, 0.7595], ["O", 0.8827, 0.4103, 0.6577], ["Ba", 0.7209, 0.8151, 0.1806], ["O", 0.3147, 0.7777, 0.8059], ["O", 0.5477, 0.7557, 0.858], ["Ti", 0.6598, 0.1288, 0.6294], ["O", 0.1469, 0.2977, 0.7961], ["O", 0.4037, 0.5345, 0.2266], ["O", 0.9385, 0.0515, 0.0683], ["O", 0.6825, 0.2671, 0.3277], ["Ti", 0.2609, 0.6077, 0.2091], ["O", 0.9656, 0.8504, 0.2095], ["O", 0.3245, 0.1912, 0.8737], ["Ti", 0.9905, 0.9099, 0.068], ["O", 0.7538, 0.6339, 0.3337], ["O", 0.2633, 0.7083, 0.3141], ["Ba", 0.78, 0.737, 0.835], ["O", 0.609, 0.4078, 0.6348], ["O", 0.9341, 0.2085, 0.8443], ["Ti", 0.4727, 0.3994, 0.2667], ["O", 0.3478, 0.1014, 0.0853], ["O", 0.3413, 0.33, 0.3103], ["O", 0.2729, 0.6781, 0.081], ["Ti", 0.6126, 0.3124, 0.0565], ["Ti", 0.6479, 0.3326, 0.4546], ["Ba", 0.1298, 0.714, 0.904], ["Ti", 0.7387, 0.5039, 0.6184], ["O", 0.8599, 0.4571, 0.2097], ["O", 0.9826, 0.3328, 0.421], ["O", 0.2376, 0.4959, 0.795], ["O", 0.1424, 0.917, 0.0354], ["O", 0.1798, 0.2423, 0.188], ["Ti", 0.0465, 0.1932, 0.7441], ["O", 0.7395, 0.8164, 0.6208], ["O", 0.1191, 0.5479, 0.5857], ["O", 0.5973, 0.0157, 0.5427], ["Ti", 0.8921, 0.3107, 0.5442], ["Ba", 0.4588, 0.6418, 0.4372], ["O", 0.3213, 0.3885, 0.5752], ["Ti", 0.9122, 0.9314, 0.3337], ["Ti", 0.4301, 0.1238, 0.9567], ["Ba", 0.9815, 0.5373, 0.3706], ["O", 0.3574, 0.6252, 0.6262], ["Ti", 0.4328, 0.2666, 0.6293], ["Ti", 0.261, 0.5097, 0.6445], ["O", 0.5422, 0.442, 0.3931], ["Ba", 0.3209, 0.991, 0.7205], ["O", 0.45, 0.9856, 0.8982], ["O", 0.7575, 0.2223, 0.5436], ["Ti", 0.6071, 0.8678, 0.5674], ["Ti", 0.7605, 0.7098, 0.4739], ["O", 0.03, 0.7625, 0.6817], ["O", 0.9986, 0.2016, 0.599], ["O", 0.6051, 0.4392, 0.1634], ["O", 0.4752, 0.8196, 0.6369], ["Ti", 0.4304, 0.7108, 0.7429], ["Ba", 0.9451, 0.9531, 0.6129], ["O", 0.4893, 0.2647, 0.1725], ["Ti", 0.9976, 0.6242, 0.6631], ["O", 0.2692, 0.3823, 0.0042], ["Ba", 0.5794, 0.0867, 0.3398], ["O", 0.9316, 0.8234, 0.964], ["Ti", 0.1552, 0.378, 0.1162], ["Ba", 0.2933, 0.8877, 0.182], ["Ti", 0.731, 0.5307, 0.211], ["Ba", 0.8774, 0.4121, 0.8955], ["Ba", 0.1866, 0.2332, 0.4531], ["Ba", 0.8896, 0.2294, 0.2304], ["O", 0.3447, 0.0974, 0.3118], ["O", 0.7204, 0.6225, 0.0949], ["O", 0.8684, 0.6207, 0.5645], ["O", 0.7834, 0.0042, 0.2878], ["Ba", 0.1259, 0.1344, 0.9888], ["O", 0.5683, 0.1814, 0.9837], ["O", 0.6532, 0.6197, 0.5528], ["Ti", 0.5629, 0.4486, 0.7843], ["O", 0.4972, 0.8202, 0.0955], ["O", 0.774, 0.4243, 0.4768], ["O", 0.8681, 0.818, 0.4299], ["O", 0.5984, 0.4032, 0.9311], ["Ba", 0.4955, 0.5976, 0.0257], ["O", 0.683, 0.8989, 0.9768], ["O", 0.7592, 0.053, 0.7095], ["O", 0.3277, 0.1693, 0.6107], ["O", 0.6191, 0.8054, 0.4294], ["Ti", 0.2789, 0.3542, 0.8504], ["O", 0.5439, 0.1781, 0.7192], ["O", 0.531, 0.2356, 0.5059], ["Ti", 0.3388, 0.2017, 0.2124], ["O", 0.4232, 0.3577, 0.7717], ["O", 0.4749, 0.5679, 0.8078], ["O", 0.0059, 0.0184, 0.4031], ["O", 0.0294, 0.3474, 0.0512], ["O", 0.7095, 0.5285, 0.7714]]}, "run_times": ["r²SCAN and HSE06 on the channel's crystal in our DFT code (8 atoms): 8 s on 16 vCPUs (Intel Xeon).", "melt, quench and vibrations of the glass with PET-MAD, 6 runs (99 atoms): 2,505 to 2,643 s each on 4 vCPUs (AMD EPYC).", "r²SCAN relaxation of the glass in our DFT code, 6 runs (99 atoms): 275 to 1,051 s each on 16 vCPUs (Intel Xeon).", "levels of the glass in our DFT code, once with HSE06 and twice with dielectric-dependent PBE0, 6 runs (99 atoms): 404 to 877 s each on 16 vCPUs (Intel Xeon).", "melt and quench of the insulator on the channel with PET-MAD, 10 runs (271 atoms): 1,144 to 1,421 s each on 16 vCPUs (AMD EPYC).", "r²SCAN relaxation of the stack in our DFT code, 10 runs (367 atoms): 264 to 917 s each on 16 vCPUs (Intel Xeon)."]}